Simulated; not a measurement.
{"formula": "BAsSe4", "space_group": "I-4", "property": "Bader charges", "method": {"name": "r²SCAN+rVV10, with Bader's analysis of the density", "program": "our DFT code", "known_error": "In our tests on over 100 crystals, our DFT code's and VASP's mean charges of an element differed by 0.01 e in the median, and by about 0.3 e at most, in perchlorates, where our DFT code's match a calculation with all the electrons."}, "notes": ["A Bader charge is not an oxidation state: in a salt it's usually smaller, and in an alloy it also counts how the atoms share the space.", "Our own script averages the atoms' charges, and gives any maximum of the density on a bond between two like atoms of a non-metal or metalloid to those atoms."], "caution": "The crystal's structure or ground state is in some doubt; see the notes after the results.", "structure": {"cell": {"a": 5.698, "c": 8.806}, "sites": [["B", "2a", 0, 0, 0], ["As", "2c", 0, 0.5, 0.25], ["Se", "8g", 0.2236, 0.2208, 0.113]], "relaxed_in": "r²SCAN+rVV10", "starting_structure": "a calculated one from the Open Quantum Materials Database"}, "values": {"mean_charges_e": {"B": 0.85, "As": 0.57, "Se": -0.35}, "mean_basin_volumes_Å3": {"B": 6.6, "As": 18.0, "Se": 29.6}}, "ground_state": {"method": "r²SCAN+rVV10", "program": "our DFT code", "energy_above_hull_meV_per_atom": 69, "magnetic_order": "none"}, "notes_on_the_results": {"notes": ["The remaining notes are on the crystal's structure and ground state.", "At its size, the gap in r²SCAN+rVV10 is typically 20 to 40% too narrow, by our tests, and can be under half the real one."]}, "run_times": {"this_property": ["Our DFT code, r²SCAN+rVV10 single point with Bader charges (6 atoms, 300 k-points): 23 s on 4 vCPUs (AMD EPYC)."]}}